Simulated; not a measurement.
{"formula": "CuPuSnS3", "space_group": "P2_1/m", "property": "band gap", "method": {"name": "HSE06, without phonons or spin–orbit coupling", "program": "dft", "known_error": "We have no test on such magnets, and in our tests on four magnetic dioxides of actinides HSE06 missed the measured gap by 0.3 eV on average."}, "notes": ["The least direct gap is taken within one spin.", "Spin–orbit coupling, which is left out, splits a partly filled f shell, and may change this gap markedly.", "Coordinates of k are in the reciprocal axes of the conventional cell.", "The remaining notes are on the crystal's structure and ground state.", "A partly filled 5f shell has several states in r²SCAN, and a calculation can end in one that is up to 0.1 eV per atom above the lowest, with another gap and another ranking of the magnetic orders. An order of the 5f electrons can distort a crystal far more here than it really does: in our tests it strained a cubic one by 3.5%.", "r²SCAN puts the filled 5f levels of plutonium too high and the empty ones too low, so the real gap may be much wider than r²SCAN's.", "r²SCAN can choose the wrong magnetic order, or give one to a crystal that really has none."], "caution": "The crystal's structure or ground state is in some doubt; see the notes after the results.", "values": {"band_gap_eV": 1.68, "gap_type": "indirect", "valence_top_at": "Γ", "conduction_bottom_at": "zone-boundary point k = (0, 0, 0.5)", "least_direct_gap_eV": 1.72, "least_direct_gap_at": "zone-boundary point k = (0, 0, 0.5)", "band_gap_with_spin_orbit_eV": null}, "structure": {"cell": {"a": 4.087, "b": 10.574, "c": 6.688, "beta": 107.07}, "sites": [["Cu", "2e", 0.4703, 0.25, 0.9514], ["Pu", "2a", 0, 0, 0], ["Sn", "2e", 0.5942, 0.25, 0.5132], ["S", "2e", 0.0757, 0.25, 0.1482], ["S", "4f", 0.3707, 0.0755, 0.7292]], "relaxed_in": "r²SCAN", "starting_structure": "a calculated one from the Alexandria database"}, "ground_state": {"method": "r²SCAN", "program": "dft", "energy_above_hull_meV_per_atom": 48, "band_gap_eV": 0.55, "band_gap_with_spin_orbit_eV": 0.4, "magnetic_order": "ferromagnetic", "kind_of_order_is_decided_in_this_method": false}, "notes_on_the_results": {"notes": ["Both edges belong to the majority spin.", "HSE06 with spin–orbit coupling isn't set up here for magnets. The change that the coupling makes in r²SCAN would leave a gap of 1.53 eV, but what it does to this partly filled shell there needn't hold in HSE06.", "The remaining notes are on the crystal's structure and ground state.", "The crystal's relaxation began in space group Cmcm with 12 atoms in the primitive cell, and didn't keep that symmetry.", "The ground state's moments on plutonium are the spins alone, without the orbital moments that spin–orbit coupling brings. The real moments on plutonium, and their order, may be quite different, or they may vanish.", "The magnetic order is undecided, since an order that lay near or below parallel spins in rougher runs has no final run on this structure."]}, "run_times": {"this_property": ["HSE06 single point with band energies, 2 runs (12 atoms, 24 k-points, bands at 7 k-points, spin-polarised): 9.8 to 13 min each on 16 vCPUs (Intel Xeon).", "PBEsol+U single point, 2 runs (12 atoms, 12 k-points, spin-polarised): 50 s to 4.6 min each on 4 vCPUs (Intel Xeon).", "PBEsol+U search for the lowest filling of the orbitals (12 atoms, 12 k-points, spin-polarised, light settings): 7.8 min on 4 vCPUs (Intel Xeon).", "Together these used 7.0 vCPU-hours."]}}